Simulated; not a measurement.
{"formula": "HfZrO4", "space_group": "P-4m2", "property": "Pockels effect", "method": {"name": "r²SCAN perturbation theory for χ⁽²⁾, the Raman tensors, the Born charges and the vibrations at Γ, in a clamped cell at 0 K and at low optical frequency", "program": "The DFT code, with our own scripts for combining those by Veithen, Gonze and Ghosez's formula", "known_error": "In our tests on ten bulk crystals with gaps over 1.5 eV in r²SCAN, a main entry was typically 16% from the measured one and 0.6 to 1.3 times it, but three or four times off against films of AlN and GaN, and other entries were rougher."}, "notes": ["r is in Voigt's notation, with x, y and z along a, b and c. Symmetry gives the entries that aren't listed, and all change sign in the inverted crystal.", "Each largest value is over all polarisations of the light and directions of the field. The field's sense, which isn't given, is the one that makes r positive, and its parts' signs follow that.", "A field E changes the refractive index n by −n³rE/2.", "The values leave out spin–orbit coupling.", "The remaining notes are on the crystal's structure and ground state.", "The gap in r²SCAN is typically 20 to 30% too narrow, by our tests."], "values": {"largest_r_pm_per_V": 0.88, "largest_n3r_pm_per_V": 9.48, "largest_n3r_over_the_permittivity_along_the_field_pm_per_V": 0.42, "of_the_largest_r": {"light_polarised": "at θ = 50° from z and φ = 0° from x", "field": "at θ = 65° from z and φ = 0° from x", "electrons_part_pm_per_V": 0.2, "ions_part_pm_per_V": 0.69, "clamped_permittivity_along_the_field": 88.5, "vibrations_that_give_most": [{"frequency_cm-1": 125, "part_pm_per_V": 0.66, "kinetic_energy": "65% on Zr and 26% on Hf"}, {"frequency_cm-1": 78, "part_pm_per_V": -0.38, "kinetic_energy": "84% on O and 16% on Hf"}, {"frequency_cm-1": 452, "part_pm_per_V": 0.37, "kinetic_energy": "90% on O"}]}, "of_the_largest_n3r_over_the_permittivity": {"light_polarised": "along a", "field": "along c", "refractive_index": 2.253, "r_pm_per_V": 0.63, "electrons_part_pm_per_V": 0.16, "ions_part_pm_per_V": 0.47, "clamped_permittivity_along_the_field": 17.3, "vibrations_that_give_most": [{"frequency_cm-1": 256, "part_pm_per_V": 0.83, "kinetic_energy": "43% on Hf, 37% on Zr and 20% on O"}, {"frequency_cm-1": 334, "part_pm_per_V": -0.38, "kinetic_energy": "68% on O and 31% on Zr"}]}, "r_pm_per_V": {"r51": -0.81, "r13": -0.63}, "electrons_parts_pm_per_V": {"r51": -0.18, "r13": -0.16}, "ions_parts_pm_per_V": {"r51": -0.64, "r13": -0.47}, "refractive_indices_for_light_polarised": {"across c": 2.253, "along c": 2.133}}, "structure": {"cell": {"a": 3.589, "c": 5.215}, "sites": [["Hf", "1a", 0, 0, 0], ["Zr", "1c", 0.5, 0.5, 0.5], ["O", "2g", 0, 0.5, 0.1951], ["O", "2g", 0, 0.5, 0.6979]], "relaxed_in": "r²SCAN", "starting_structure": "an ordered model of a disordered alloy, made by putting other elements into a structure from the Materials Project or the Crystallography Open Database and relaxing it with the learned potential PET-OMat"}, "ground_state": {"method": "r²SCAN", "program": "dft", "energy_above_hull_meV_per_atom": 38, "magnetic_order": "none"}, "notes_on_the_results": {"notes": ["The electrons' response keeps r²SCAN's own gap, which is about 4.9 eV on its k-mesh, though a mesh can miss the band edges. The cell is clamped, as above its acoustic resonances, so the part that a piezoelectric strain adds is left out.", "The product n³r is largest for about the same light and field as r."]}, "run_times": {"this_property": ["r²SCAN DFPT Raman tensors and χ⁽²⁾ with their ground state (6 atoms, 75 k-points, 144-point k-mesh for the density and further k-points of its own for the field's response): 4 s on one H100 GPU.", "r²SCAN DFPT Γ-point phonons, permittivity and Born charges with their ground state (6 atoms, 150 k-points, further k-points of its own for the field's response): 18 s on 4 vCPUs (AMD EPYC).", "Together these used 72 vCPU-seconds and 4 s of an H100."]}}